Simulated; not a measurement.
{"formula": "Ba2PdGe2", "space_group": "C2/m", "property": "plasma frequency and Fermi velocity", "method": {"name": "r²SCAN", "program": "The DFT code and BoltzTraP2 26.3.1", "known_error": "In our tests on 28 metals, its plasma frequencies missed the measured ones by 13% in the median and were mostly too high, most of all in the magnets Fe and FeSn, at 1.7 and 2.6 times the measured."}, "notes": ["BoltzTraP2 interpolated the bands from 614 irreducible k-points. The sums over the Fermi surface are at 300 K, without spin–orbit coupling. The plasma frequency is Drude's, unscreened. All electrons are taken to have one mean free path λ, which isn't calculated. Correlations that make electrons heavier are left out."], "values": {"plasma_frequency_eV": 2.05, "rms_fermi_velocity_1e5_m_per_s": 3.37, "resistivity_times_mean_free_path_1e-16_ohm_m2": 42.3, "lowest_plasma_frequency_eV": 0.84, "highest_plasma_frequency_eV": 2.67, "resistivity_times_mean_free_path_along_best_axis_1e-16_ohm_m2": 26.0, "resistivity_times_mean_free_path_along_worst_axis_1e-16_ohm_m2": 206}, "structure": {"cell": {"a": 12.124, "b": 4.617, "c": 11.488, "beta": 115.34}, "sites": [["Ba", "4i", 0.107, 0, 0.3952], ["Ba", "4i", 0.2816, 0, 0.8479], ["Pd", "4i", 0.445, 0, 0.1821], ["Ge", "4i", 0.0402, 0, 0.9201], ["Ge", "4i", 0.4071, 0, 0.3917]], "relaxed_in": "r²SCAN", "starting_structure": "a calculated one from the Open Quantum Materials Database"}, "ground_state": {"method": "r²SCAN", "program": "dft", "energy_above_hull_meV_per_atom": 81, "magnetic_order": "none"}, "notes_on_the_results": {"notes": ["The plasma frequency is 2.67 eV along b, 2.19 at 4° from c and 0.84 at 4° from the normal to the bc plane, with a root mean square of 2.05. On their own k-mesh, these sums have 0.41 states per eV and atom at the Fermi level.", "The resistivity times λ is 26.0 × 10⁻¹⁶ Ω m² along b, 36.1 at 5° from c and 206 at 5° from the normal to the bc plane, with a harmonic mean of 42.3."]}, "run_times": {"this_property": ["r²SCAN single point with band energies, 5 runs (10 atoms, 200 k-points): from 12 s (bands at 82 k-points) to 25 s (bands at 614 k-points) on 16 vCPUs, summing to 1.7 min.", "BoltzTraP2, band interpolation and Boltzmann transport, 3 runs (10 atoms, 5 bands): from 3 s (82 irreducible k-points) to 4 s (614 irreducible k-points) on 4 vCPUs (AMD EPYC), summing to 11 s.", "Together these used 28 vCPU-minutes."]}}